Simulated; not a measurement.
{"fragment": "SiHI2", "formula": "SiHI2", "covered_by": "Cl*, 14 in the cell, or 10.3 a nm²", "face": "C54-TiSi₂(111)", "about": "Part of a network of reactions for the thermal atomic layer deposition of TiSi2 on itself. The slab was cut from the crystal at rev-vdW-DF2's lattice (a = 4.805, b = 8.267, c = 8.541 Å), and is 6.9 Å thick, with its lowest 42% of atoms held and Si outermost. In rev-vdW-DF2 it had the lowest surface energy of 26 endings of 9 low-index faces that aren't polar, each in its smallest cell, at chemical potentials midway between those of the film's equilibria with its two neighbouring solids. In rev-vdW-DF2's tests of this slab with Cl, CO and an adatom, a finer k-mesh than the energies' moved an energy of adsorption by up to 0.01 eV (1.1%), a wider cell (where the site was the same) by 0.006 eV (0.5%), and more held layers by 0.04 eV (3.5%), where the percentages are of those energies' mean size. The film is taken to be this form of the crystal, though it may grow in another, or be amorphous.", "method": "Plane-wave PAW DFT in our DFT code. rev-vdW-DF2 made the structures and vibrations, from starts that learned potentials proposed, and r²SCAN+rVV10, optB88-vdW and RPBE are single points on those structures. optB88-vdW is close kin to rev-vdW-DF2, so their agreement shows little. RPBE has no dispersion, so it binds large fragments too weakly, to the slab and to each other. A star marks what is adsorbed. Energies are electronic, with no zero-point energy unless they say so. PET-MAD ran with D3 dispersion. The slab is Ti24Si48, with its lowest 30 atoms held, in a cell of 1.36 nm² by 25 Å, with a dipole correction. Its k-mesh is 2×2 shifted for structures and 3×3 for energies, which are extrapolated from a Gaussian smearing of 0.2 eV. Each energy had a search for lower electronic states. rev-vdW-DF2's also tested for a magnet, and the other methods have spin only where it found one. In a bond or a structure the slab's atoms are marked (s) and the layer's (l), and z is from the slab's highest atom under the layer alone. Atoms count as bonded within 1.22 times the sum of their covalent radii plus 0.1 Å, and hollows of different stacking aren't told apart. Wavenumbers are with the slab held still, so by the reduced mass the stretch of a bond to one of its atoms is too low, by up to about half where that atom is much the lighter. The layer is held still too, so the stretch of a heavy atom's bond to one of its light atoms can be several times too low. The layer's copies are spectators, and whatever the equation names is added to them. Every structure has that same count, which stay whole on the slab but are arranged anew, and its energy is taken against the layer alone, as its own search arranged it, which needn't be the lowest way. What is added can squeeze the spectators into the rest of a small cell, which can cost more than on a wide face at this coverage. Only a metal atom that is added, bare or in a complex, may bond to spectators, and not if one of its ligands is their like. Any other bond to one counts as another species, and so as another step. Whether such a layer would form, or last at a process's temperature, isn't tested here.", "the_layer_alone_in_rev-vdW-DF2": {"copies_by_their_bonds": {"Cl to 1 Si and 1 Ti": 6, "Cl to 1 Si": 6, "Cl to 1 Si and 2 Ti": 2}, "it_rebuilds_the_face": "It moves atoms of the slab by up to about 1.6 Å."}, "known_errors": ["Against 9 binding energies of H, O and small molecules on Ru, Rh and Ir, derived from measurements, the mean absolute error was 0.33 eV (29% of the mean size) in rev-vdW-DF2, 0.49 (43%) in r²SCAN+rVV10, 0.33 (29%) in optB88-vdW and 0.29 (25%) in RPBE. In rev-vdW-DF2, all of them were too strong. RPBE's error is mostly that of NH₃ and two alkanes, which it binds too weakly or not at all. In rev-vdW-DF2, 7 differences between them of over 0.2 eV (0.61 on average) were 25% off, and 100% had the right sign. So rev-vdW-DF2 missed our pass mark (0.2 eV and 25%, with differences under 50% off and 85% right in sign). Trends between faces are barely tested. No measured case had a halogen, a precursor or a large ligand, or was on Mo or a compound.", "That check is of clean faces. Among spectators only two values were checked, water's binding among O on Ru and CO's barrier to burning among O on Rh (with 0.44 of a layer, against the measured 0.5), and the mean absolute error was 0.18 eV (20% of the mean size) in rev-vdW-DF2, 0.33 (37%) in r²SCAN+rVV10, 0.18 (21%) in optB88-vdW and 0.27 (30%) in RPBE. These are too few for a pass.", "A lower arrangement may exist. A fragment that is no step's reactant has seldom had such a start.", "Of 161 random states and tops on covered faces, a search twice as long from another seed found one lower by over 0.1 eV for 29 (18%), by 1.12 eV at most, and only a higher one for 25. It found one for 1 of the 2 that had none.", "In 14 random cases with no spin in the narrower cells, VASP's r²SCAN+rVV10 gave the saddles' heights over their two ends within 0.008 eV of this program's on average (1.0% of their mean size), and 0.04 eV at worst."], "search": "The learned potential PET-MAD relaxed 68 starts, and then 32 changes to the lowest. Some were set aside, as one of the slab's atoms left its site (18 starts); a spectator rose out of contact with the slab (16 starts); it bonded to a spectator (9 starts); it broke up (1 start). Another learned potential relaxed the lowest again. DFT relaxed 5 of the proposed structures.", "reaction": "2 HI(g) + SiH4(g) → SiHI2* + 2.5 H2(g)", "its_energy_eV": {"covered": {"rev-vdW-DF2": -1.54, "r²SCAN+rVV10": -1.45, "optB88-vdW": -1.7, "RPBE": -0.33, "range": "1.37 eV, 109% of their mean size (0.25 eV without RPBE)", "signs": "agree"}, "clean": {"rev-vdW-DF2": -2.48, "r²SCAN+rVV10": -2.45, "optB88-vdW": -2.49, "RPBE": -1.47}}, "rise_from_the_clean_face_eV": {"rev-vdW-DF2": 0.94, "r²SCAN+rVV10": 1.01, "optB88-vdW": 0.79, "RPBE": 1.14, "range": "0.35 eV, 36% of their mean size (0.22 eV without RPBE)", "signs": "agree"}, "in_rev-vdW-DF2": {"bonded": "Si to 1 Si", "bonded_on_the_clean_face": "I to 1 Si; Si to 1 Si and 1 Ti", "bonds_to_the_slab_Å": {"Si2–Si(s)": [2.44]}, "own_bonds_Å": {"I1–Si2": 2.48, "Si2–H3": 1.49, "Si2–I4": 2.46}, "bader_charge_e": 0.06, "bader_charges_e": {"I1": -0.45, "Si2": 1.56, "H3": -0.61, "I4": -0.44}, "work_function_eV": {"the_layer_alone": 5.46, "with_it": 5.4}, "wavenumbers_cm-1": "25 36 39 54 61 100 232 340 377 696 710 2145", "to_the_nearest_spectators_Å": ["Si2–Cl(l) 3.15", "Si2–Cl(l) 3.19", "Si2–Cl(l) 3.28"], "structure_Å": "I1 0.00 0.00 3.11; Si2 2.22 0.62 2.17; H3 2.36 2.06 2.52; I4 3.96 -0.56 3.45; Si(s) 2.07 0.35 -0.24; Cl(l) 4.58 1.97 0.58; Cl(l) 1.48 2.66 -0.15; Cl(l) 1.87 -2.26 0.63"}, "notes_on_the_results": {"doubts": ["SiHI2*, with the layer, moves an atom of the slab by about 1.88 Å, so it doesn't simply lie on the face as that was cut."]}, "run_times": ["a search for a fragment's layers with the learned potential PET-MAD (96 atoms): 2,036 s on 16 vCPUs (AMD EPYC).", "anneals by molecular dynamics, and relaxations with a learned potential, and not DFT (86 atoms): 77 s on one shared H100.", "relaxations with a learned potential, and not DFT, 2 runs (86 to 90 atoms): 1 to 2 s each on one shared H100.", "rev-vdW-DF2 relaxation of a slab in our DFT code, 10 runs (86 to 90 atoms): 74 to 311 s each on 16 vCPUs (AMD EPYC, Intel Xeon).", "rev-vdW-DF2 single point on a slab in our DFT code, with a search for lower electronic states, 4 runs (86 to 90 atoms): 26 to 352 s each on 16 vCPUs (AMD EPYC).", "a search for a fragment's poses with the learned potential PET-MAD (76 atoms): 367 s on 16 vCPUs (AMD EPYC).", "a search for a fragment's poses among spectators with the learned potential PET-MAD (90 atoms): 511 s on 16 vCPUs (Intel Xeon).", "r²SCAN+rVV10 single point on a slab in our DFT code, with a search for lower electronic states, 2 runs (86 to 90 atoms): 192 to 397 s each on 16 vCPUs (AMD EPYC, Intel Xeon).", "optB88-vdW single point on a slab in our DFT code, with a search for lower electronic states, 2 runs (86 to 90 atoms): 58 to 93 s each on 16 vCPUs (Intel Xeon).", "RPBE single point on a slab in our DFT code, with a search for lower electronic states, 2 runs (86 to 90 atoms): 38 to 42 s each on 16 vCPUs (AMD EPYC).", "rev-vdW-DF2 force constants of an adsorbate by finite differences in our DFT code (90 atoms): 391 s on 16 vCPUs (Intel Xeon)."]}